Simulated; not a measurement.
{"formula": "TiSn(PO4)2", "space_group": "P2_1/m", "property": "lattice thermal conductivity", "of": {"temperature_K": 300}, "method": {"name": "the phonons' Boltzmann equation with three-phonon, four-phonon and isotope scattering, and wave-like tunnelling between branches, on forces from r²SCAN", "program": "The DFT code, phono3py 4.13 and FourPhonon 1.3, with our own scripts for the force constants", "known_error": "In our test of r²SCAN near 300 K on 44 crystals that are bonded in three dimensions, it lay typically 13% above single crystals' measured values and 50% above polycrystals', and one in ten was off by a factor of 2."}, "notes": ["The crystal is taken as perfectly ordered, and any mixing of its elements on one kind of site, as in a solid solution, would usually lower the conductivity, and greatly if their masses differ widely.", "The conductivity is a mean over directions, for the perfect lattice as it is at 0 K, whether or not that survives to this temperature.", "The force constants were fitted to the forces in 70 randomly displaced supercells, with Born charges found by perturbation theory with r²SCAN.", "The strongest bonds set the cubic forces' share, which says little of a loosely held atom.", "The carriers' medians are weighted by the heat that each mode carries, and that of the free path needn't be the product of the other two. These medians follow whichever modes still carry the heat, so more scattering can raise them.", "Branches are counted from the lowest at each wavevector.", "The phonons' mesh has 315 wavevectors, and a listed mode's share of the heat is that of all its equivalent wavevectors together. The modes nearest Γ also stand for the longer waves that the mesh misses, so their shares, and those of the lowest frequencies, depend on the mesh. The four-phonon rates are sampled at random, so the lifetime and share of a mode that is scattered mostly that way can be far off.", "Tunnelling between branches is in the conductivity, and is left out of the shares of the heat and of the medians.", "An element's sites are numbered in the order in which the structure lists them.", "Wavevectors q are in the reciprocal axes of the conventional cell.", "The values leave out spin–orbit coupling.", "The remaining notes are on the crystal's structure and ground state.", "The gap in r²SCAN is typically 20 to 30% too narrow, by our tests."], "structure": {"cell": {"a": 4.99, "b": 6.25, "c": 10.517, "beta": 100.52}, "sites": [["Ti", "2e", 0.1625, 0.25, 0.2021], ["Sn", "2e", 0.2719, 0.25, 0.6803], ["P", "2e", 0.8072, 0.25, 0.3752], ["P", "2e", 0.8806, 0.25, 0.8991], ["O", "2e", 0.1642, 0.25, 0.8662], ["O", "2e", 0.4986, 0.25, 0.3234], ["O", "2e", 0.867, 0.25, 0.5186], ["O", "2e", 0.9079, 0.25, 0.0488], ["O", "4f", 0.0543, 0.5675, 0.692], ["O", "4f", 0.28, 0.546, 0.1536]], "relaxed_in": "r²SCAN", "starting_structure": "a calculated one from the Alexandria database"}, "values": {"conductivity_W_per_m_K": 2.9, "conductivity_by_axis_W_per_m_K": {"a": 3.0, "b": 3.5, "c": 2.1}, "principal_conductivities_W_per_m_K": [2.0, 3.2, 3.5], "isotopically_pure_conductivity_W_per_m_K": 2.9, "conductivity_in_100_nm_grains_W_per_m_K": 2.3, "conductivity_by_axis_within_one_100_nm_grain_W_per_m_K": {"a": 2.2, "b": 3.0, "c": 1.5}, "frequency_below_which_heat_is_carried_in_100_nm_grains_cm-1": {"50%": 78, "90%": 321}, "percent_of_heat_by_the_lowest_three_branches_in_100_nm_grains": 45, "lattice_thermal_diffusivity_mm2_per_s": 1.4, "isochoric_heat_capacity_MJ_per_m3_K": 2.04, "heat_carriers": {"median_free_path_nm": 16, "median_speed_km_per_s": 2.4, "median_lifetime_ps": 5.9, "percent_of_heat_capacity_that_carries_half_the_heat": 1.2}, "frequency_below_which_heat_is_carried_cm-1": {"50%": 58, "90%": 265}, "percent_of_heat_by_frequency_cm-1": {"0 to 50": 43, "50 to 100": 28, "100 to 150": 11, "150 to 200": 5, "200 to 250": 4, "250 to 300": 2, "300 to 350": 2, "350 to 400": 2, "over 400": 5}, "percent_of_heat_by_branch": {"1": 16, "2": 23, "3": 17, "4": 7, "5": 4, "6": 5, "7 to 72": 28}, "modes_that_carry_the_most_heat": [{"branch": 2, "at": "q = (0, 0, 1/5)", "equivalent_wavevectors": 2, "frequency_cm-1": 22, "speed_km_per_s": 3.4, "lifetime_ps": 62, "percent_of_heat": 3.4}, {"branch": 2, "at": "q = (1/9, 1/7, −1/5)", "equivalent_wavevectors": 4, "frequency_cm-1": 36, "speed_km_per_s": 3.2, "lifetime_ps": 27, "percent_of_heat": 2.7}, {"branch": 3, "at": "q = (1/9, 0, 0)", "equivalent_wavevectors": 2, "frequency_cm-1": 37, "speed_km_per_s": 4.6, "lifetime_ps": 19, "percent_of_heat": 2.4}, {"branch": 3, "at": "q = (1/9, 0, −1/5)", "equivalent_wavevectors": 2, "frequency_cm-1": 34, "speed_km_per_s": 3.5, "lifetime_ps": 32, "percent_of_heat": 2.2}, {"branch": 2, "at": "q = (1/9, 0, −1/5)", "equivalent_wavevectors": 2, "frequency_cm-1": 22, "speed_km_per_s": 2.7, "lifetime_ps": 46, "percent_of_heat": 1.9}, {"branch": 2, "at": "q = (0, 1/7, 0)", "equivalent_wavevectors": 2, "frequency_cm-1": 24, "speed_km_per_s": 3.0, "lifetime_ps": 32, "percent_of_heat": 1.8}, {"branch": 1, "at": "q = (1/9, 0, 0)", "equivalent_wavevectors": 2, "frequency_cm-1": 18, "speed_km_per_s": 2.4, "lifetime_ps": 49, "percent_of_heat": 1.8}, {"branch": 2, "at": "q = (1/9, 1/7, 0)", "equivalent_wavevectors": 4, "frequency_cm-1": 37, "speed_km_per_s": 3.6, "lifetime_ps": 13, "percent_of_heat": 1.8}], "heat_capacity_weighted_anharmonic_linewidth_percent_of_frequency": 2.4, "cubic_forces_at_classical_thermal_displacements_percent_of_harmonic": 13, "four_phonon_percent_of_heat_carrying_phonons_scattering": 16, "tunnelling_percent_of_conductivity": 12}, "ground_state": {"method": "r²SCAN", "program": "dft", "energy_above_hull_meV_per_atom": 73, "magnetic_order": "none"}, "notes_on_the_results": {"notes": ["The direction of the lowest principal value lies 11° from c.", "The conductivity would be 20% higher without four-phonon scattering, and unchanged in the relaxation-time approximation.", "Our own correction for the longest sound waves, which phono3py's mesh samples poorly, gives 11% of the conductivity.", "The grains' walls are taken to scatter every phonon. The conductivity in grains includes 0.34 W/(m K) of tunnelling, which was calculated again with the walls' scattering added to the modes' widths. The values by axis within one grain include tunnelling.", "Tunnelling isn't calculated again for the mean values without four-phonon scattering and with one isotope of each element, but is held at 0.34 W/(m K).", "By the fitted force constants, the lowest optical mode at Γ is 49 cm⁻¹, moving the atoms mostly along a, with 37% of its kinetic energy on O (14% on O5), 33% on Sn, 16% on P and 14% on Ti; and the lowest mode of the waves that double the cell, at q = (0, 0, 1/2), is 30 cm⁻¹, with 39% of its kinetic energy on O, 28% on Sn, 19% on P and 14% on Ti. Under 40 cm⁻¹ the fit can be off by tens of cm⁻¹, and can hide a weak instability. A mode can be low because its atoms are heavy, so these shares needn't show which atom is held most loosely.", "A separate calculation of its harmonic spectrum, by frozen waves, found no imaginary mode at its own wavevectors."]}, "run_times": {"this_property": ["Drawing of randomly displaced supercells: 2 s on 4 vCPUs (AMD EPYC).", "r²SCAN single point, 64 runs: from 6 s (72 atoms, 4 k-points) to 24 s (120 atoms, 6 k-points) on 16 vCPUs (AMD EPYC), summing to 13 min.", "r²SCAN single point, 10 runs (1 k-point): from 16 s (96 atoms) to 34 s (120 atoms) on 4 vCPUs, summing to 4.2 min.", "r²SCAN DFPT permittivity and Born charges with their ground state (24 atoms, 48 k-points, further k-points of its own for the field's response): 15 s on 16 vCPUs (AMD EPYC).", "phono3py and FourPhonon, phonon Boltzmann transport with three-phonon scattering and randomly sampled four-phonon processes, after a fit of force constants to given forces (24 atoms, 315 three-phonon q-points): 7.7 min on 16 vCPUs (Intel Xeon).", "Together these used 5.8 vCPU-hours."]}}